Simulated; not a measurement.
{"formula": "AuAsF6", "space_group": "Ia-3", "property": "infrared spectrum", "method": {"name": "r²SCAN, from the harmonic vibrations at Γ and the Born charges", "program": "dft", "known_error": "In our tests of r²SCAN on 200 measured infrared and Raman lines of 41 crystals, half of the frequencies were within 1.6% and nine in ten within 7%, soft ones worst, but no intensity was compared with a measurement."}, "notes": ["By symmetry, the optical modes are 3Ag + 3Eg + 9Tg, seen in Raman spectra alone; 14Tu, seen in infrared spectra alone; and 5Au + 5Eu, seen in neither.", "Only a few kinds of bond are examined in naming a mode's motion, so it may also stretch others.", "The lines are at their harmonic, transverse frequencies, and a negative one is imaginary. Stability away from Γ wasn't calculated. Intensities are areas, averaged over directions and for a mole of the formula as it's written. A relative one has the largest as 100, and is null where symmetry forbids the line. Only the main shares of the kinetic energy are given.", "The values leave out spin–orbit coupling.", "The remaining notes are on the crystal's structure and ground state.", "With spin–orbit coupling a gap in r²SCAN is usually too narrow, so it needn't be nearer the real one than the gap without."], "caution": "Some of these results are doubtful; see the notes after them.", "structure": {"cell": {"a": 9.504}, "sites": [["Au", "8a", 0, 0, 0], ["As", "8b", 0.25, 0.25, 0.25], ["F", "48e", 0.1116, 0.1443, 0.3084]], "relaxed_in": "r²SCAN", "starting_structure": "a calculated one from the Open Quantum Materials Database"}, "values": {"infrared_active_lines": 14, "strongest_line_cm-1": 647, "its_intensity_km_per_mol": 1204, "total_intensity_km_per_mol": 1848, "highest_polar_longitudinal_frequency_cm-1": 707, "lines": [{"frequency_cm-1": -14, "symmetry": "Tu", "relative_intensity": 1, "raman_active": false, "kinetic_energy": "Au 77%"}, {"frequency_cm-1": 16, "symmetry": "Au", "relative_intensity": null, "raman_active": false, "kinetic_energy": "Au 100%"}, {"frequency_cm-1": 42, "symmetry": "Eu", "relative_intensity": null, "raman_active": false, "kinetic_energy": "Au 79%"}, {"frequency_cm-1": 46, "symmetry": "Tu", "relative_intensity": 0, "raman_active": false, "kinetic_energy": "Au 40%, F 36%, As 24%", "motion": "shifts AsF₆ groups"}, {"frequency_cm-1": 55, "symmetry": "Tu", "relative_intensity": 0, "raman_active": false, "kinetic_energy": "Au 72%, F 18%"}, {"frequency_cm-1": 69, "symmetry": "Tg", "relative_intensity": null, "raman_active": true, "kinetic_energy": "F 100%", "motion": "turns AsF₆ groups"}, {"frequency_cm-1": 77, "symmetry": "Tg", "relative_intensity": null, "raman_active": true, "kinetic_energy": "F 100%", "motion": "turns AsF₆ groups"}, {"frequency_cm-1": 79, "symmetry": "Tu", "relative_intensity": 6, "raman_active": false, "kinetic_energy": "F 42%, Au 37%, As 21%", "motion": "shifts AsF₆ groups"}, {"frequency_cm-1": 81, "symmetry": "Au", "relative_intensity": null, "raman_active": false, "kinetic_energy": "F 61%, As 39%", "motion": "shifts AsF₆ groups"}, {"frequency_cm-1": 83, "symmetry": "Eg", "relative_intensity": null, "raman_active": true, "kinetic_energy": "F 100%", "motion": "turns AsF₆ groups"}, {"frequency_cm-1": 98, "symmetry": "Tg", "relative_intensity": null, "raman_active": true, "kinetic_energy": "F 100%", "motion": "turns AsF₆ groups"}, {"frequency_cm-1": 111, "symmetry": "Ag", "relative_intensity": null, "raman_active": true, "kinetic_energy": "F 100%", "motion": "turns AsF₆ groups"}, {"frequency_cm-1": 111, "symmetry": "Tu", "relative_intensity": 2, "raman_active": false, "kinetic_energy": "F 51%, As 28%, Au 21%", "motion": "shifts AsF₆ groups"}, {"frequency_cm-1": 121, "symmetry": "Eu", "relative_intensity": null, "raman_active": false, "kinetic_energy": "F 50%, As 30%, Au 20%", "motion": "shifts AsF₆ groups"}, {"frequency_cm-1": 229, "symmetry": "Tu", "relative_intensity": 0, "raman_active": false, "kinetic_energy": "F 99%", "motion": "bends AsF₆ groups"}, {"frequency_cm-1": 237, "symmetry": "Tu", "relative_intensity": 0, "raman_active": false, "kinetic_energy": "F 100%", "motion": "bends AsF₆ groups"}, {"frequency_cm-1": 240, "symmetry": "Tu", "relative_intensity": 0, "raman_active": false, "kinetic_energy": "F 99%", "motion": "bends AsF₆ groups"}, {"frequency_cm-1": 243, "symmetry": "Au", "relative_intensity": null, "raman_active": false, "kinetic_energy": "F 100%", "motion": "bends AsF₆ groups"}, {"frequency_cm-1": 245, "symmetry": "Eu", "relative_intensity": null, "raman_active": false, "kinetic_energy": "F 99%", "motion": "bends AsF₆ groups"}, {"frequency_cm-1": 337, "symmetry": "Tg", "relative_intensity": null, "raman_active": true, "kinetic_energy": "F 100%", "motion": "bends AsF₆ groups"}, {"frequency_cm-1": 348, "symmetry": "Tg", "relative_intensity": null, "raman_active": true, "kinetic_energy": "F 100%", "motion": "bends AsF₆ groups"}, {"frequency_cm-1": 352, "symmetry": "Tg", "relative_intensity": null, "raman_active": true, "kinetic_energy": "F 100%", "motion": "bends AsF₆ groups"}, {"frequency_cm-1": 352, "symmetry": "Ag", "relative_intensity": null, "raman_active": true, "kinetic_energy": "F 100%", "motion": "bends AsF₆ groups"}, {"frequency_cm-1": 353, "symmetry": "Tu", "relative_intensity": 12, "raman_active": false, "kinetic_energy": "F 63%, As 37%", "motion": "bends AsF₆ groups"}, {"frequency_cm-1": 357, "symmetry": "Eg", "relative_intensity": null, "raman_active": true, "kinetic_energy": "F 100%", "motion": "bends AsF₆ groups"}, {"frequency_cm-1": 363, "symmetry": "Tu", "relative_intensity": 19, "raman_active": false, "kinetic_energy": "F 64%, As 36%", "motion": "bends AsF₆ groups"}, {"frequency_cm-1": 380, "symmetry": "Eu", "relative_intensity": null, "raman_active": false, "kinetic_energy": "F 71%, As 29%", "motion": "bends AsF₆ groups"}, {"frequency_cm-1": 387, "symmetry": "Tu", "relative_intensity": 3, "raman_active": false, "kinetic_energy": "F 69%, As 30%", "motion": "bends AsF₆ groups"}, {"frequency_cm-1": 391, "symmetry": "Au", "relative_intensity": null, "raman_active": false, "kinetic_energy": "F 70%, As 29%", "motion": "bends AsF₆ groups"}, {"frequency_cm-1": 509, "symmetry": "Tg", "relative_intensity": null, "raman_active": true, "kinetic_energy": "F 100%", "motion": "stretches As–F antisymmetrically"}, {"frequency_cm-1": 514, "symmetry": "Eg", "relative_intensity": null, "raman_active": true, "kinetic_energy": "F 100%", "motion": "stretches As–F antisymmetrically"}, {"frequency_cm-1": 572, "symmetry": "Tg", "relative_intensity": null, "raman_active": true, "kinetic_energy": "F 100%", "motion": "stretches As–F antisymmetrically"}, {"frequency_cm-1": 630, "symmetry": "Tg", "relative_intensity": null, "raman_active": true, "kinetic_energy": "F 100%", "motion": "stretches As–F symmetrically"}, {"frequency_cm-1": 633, "symmetry": "Tu", "relative_intensity": 7, "raman_active": false, "kinetic_energy": "F 73%, As 27%", "motion": "stretches As–F antisymmetrically"}, {"frequency_cm-1": 639, "symmetry": "Ag", "relative_intensity": null, "raman_active": true, "kinetic_energy": "F 100%", "motion": "stretches As–F symmetrically"}, {"frequency_cm-1": 647, "symmetry": "Tu", "relative_intensity": 100, "raman_active": false, "kinetic_energy": "F 72%, As 28%", "motion": "stretches As–F antisymmetrically"}, {"frequency_cm-1": 656, "symmetry": "Au", "relative_intensity": null, "raman_active": false, "kinetic_energy": "F 69%, As 31%", "motion": "stretches As–F antisymmetrically"}, {"frequency_cm-1": 663, "symmetry": "Eu", "relative_intensity": null, "raman_active": false, "kinetic_energy": "F 69%, As 31%", "motion": "stretches As–F antisymmetrically"}, {"frequency_cm-1": 663, "symmetry": "Tu", "relative_intensity": 2, "raman_active": false, "kinetic_energy": "F 69%, As 31%", "motion": "stretches As–F antisymmetrically"}]}, "ground_state": {"method": "r²SCAN", "program": "dft", "energy_above_hull_meV_per_atom": 63, "magnetic_order": "none"}, "notes_on_the_results": {"notes": ["The Born charges, as means over directions and each element's atoms, are 1.56 for Au, 4.35 for As and −0.98 for F. A line's dipole needn't follow from the mean Born charges, since their principal values run from −1.60 to −0.65 for F.", "The lowest vibration at Γ, at 14i cm⁻¹, is too near zero to tell whether the crystal would distort.", "The remaining notes are on the crystal's structure and ground state.", "The ground state's band edges weren't searched for again with spin–orbit coupling, so its gap with that may be too wide.", "In our tests on compounds of Rh, Ir, Pd, Pt or Au with oxygen or a halogen, so narrow a gap in r²SCAN was typically 45 to 65% narrower than HSE06's, which may itself be too wide."]}, "run_times": {"this_property": ["r²SCAN DFPT Γ-point phonons, permittivity and Born charges with their ground state (32 atoms, 4×4×4 k-mesh, 4×4×4 k-mesh for the field's response in a reduced basis): 17 min on 16 vCPUs (AMD EPYC)."]}}